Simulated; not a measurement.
{"formula": "NaNbO3", "space_group": "Pbcm", "property": "an insulator's quasiparticle gap, as photoemission measures it", "method": {"name": "a repeat of G₀W₀, starting from the crystal as relaxed in r²SCAN", "program": "VASP 6.6.1", "settings": {"start": "r²SCAN"}, "as_run": ["G₀W₀ was repeated only on a coarser k-mesh and with the smaller bases, with no estimate of the repeat's own error. The corrections for finer meshes and for the largest basis are our DFT code's in both results, and are unchecked."], "by_quantity": ["band gap, least direct gap: G₀W₀ from r²SCAN"], "the_first_calculation_in_general": "One step of many-body perturbation theory corrects a starting functional's band edges for screened exchange and correlation. Excitons, phonons and spin–orbit coupling, which usually lower absorption edges, are left out. Started from r²SCAN it averaged 0.1 eV above 24 simple solids' measured gaps, and started from HSE06 0.3, scattering by 0.2. From r²SCAN, shallow filled d levels left gaps too narrow, by 1.4 eV in CuCl and 0.5 in ZnO, probably partly because our basis is incomplete. Our DFT code calculates the quasiparticle levels. Our own scripts extrapolate them in plane waves and k-points, interpolate the corrections onto the crystal's denser bands, and for heavy atoms may estimate spin–orbit coupling from its effect in r²SCAN."}, "notes": ["VASP repeated G₀W₀ from r²SCAN on the ground state's structure, with its own PAW files, on 2 k-points. VASP also repeated the runs that extrapolate the basis, up to a cutoff of 165 eV in the screening, on a coarse mesh. The corrections for finer meshes and higher cutoffs are our DFT code's."], "caution": "Some of these results are doubtful; see the notes after them.", "structure": {"cell": {"a": 5.503, "b": 5.579, "c": 15.452}, "sites": [["Na", "4c", 0.2582, 0.25, 0], ["Na", "4d", 0.2598, 0.2034, 0.25], ["Nb", "8e", 0.2438, 0.724, 0.1252], ["O", "4c", 0.6827, 0.25, 0], ["O", "4d", 0.1812, 0.7752, 0.25], ["O", "8e", 0.0411, 0.0449, 0.1079], ["O", "8e", 0.4579, 0.0337, 0.6428]], "relaxed_in": "r²SCAN", "starting_structure": "a measured one from the Crystallography Open Database"}, "values": {"band_gap_by_G₀W₀_from_r²SCAN_in_eV": 4.19, "least_direct_gap_by_G₀W₀_from_r²SCAN_in_eV": 4.19, "excess_of_the_least_direct_gap_over_the_band_gap_by_G₀W₀_from_r²SCAN_in_eV": 0}, "notes_on_the_results": {"notes": ["Band gap by G₀W₀: 4.19 eV with VASP's runs in place of those of our DFT code, against 4.19 from our DFT code alone.", "G₀W₀ was repeated only on a coarser k-mesh and with the smaller bases, with no estimate of the repeat's own error. The corrections for finer meshes and for the largest basis are our DFT code's in both results, and are unchecked."]}, "run_times": {"this_calculation": ["VASP, G₀W₀@r²SCAN quasiparticle energies with their ground state, 2 runs (40 atoms, 2 k-points): 28 min (1,232 bands, 100 eV screening cutoff) and 54 min (1,312 bands, 105 eV screening cutoff) on 16 vCPUs (AMD EPYC).", "VASP, G₀W₀@r²SCAN quasiparticle energies with their ground state (40 atoms, 2 k-points, 2,460 bands, 165 eV screening cutoff): 48 min on 60 vCPUs (Intel Xeon).", "Together these used 70 vCPU-hours."]}}